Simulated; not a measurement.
{"formula": "VBO4", "space_group": "I-4", "property": "effective masses", "method": {"name": "r²SCAN without spin–orbit coupling or phonons, as the bare bands' conductivity masses, averaged over each edge's carriers at 300 K", "program": "The DFT code and BoltzTraP2 26.3.1"}, "notes": ["A carrier's mass is the harmonic mean over directions.", "The distance to the next band is the least at one k-point, among the states within 0.1 eV of the edge.", "The remaining notes are on the crystal's structure and ground state.", "In our tests on thirteen oxides of pentavalent V, the gap in r²SCAN was from 13% narrower than the measured one to 30% wider, and more often wider."], "caution": "Some of these results are doubtful; see the notes after them.", "values": {"electron_mass_mₑ": 5.2, "electron_masses_by_direction_mₑ": {"in the ab plane": 4.5, "along c": 8.0}, "electron_density_of_states_mass_mₑ": 5.1, "effective_density_of_conduction_states_at_300_K_per_cm3": 2.9e+20, "conduction_bottom_at": "Γ", "distance_to_the_next_conduction_band_eV": 0.35, "hole_mass_mₑ": 3.5, "hole_masses_by_direction_mₑ": {"in the ab plane": 3.0, "along c": 5.1}, "hole_density_of_states_mass_mₑ": 7.5, "effective_density_of_valence_states_at_300_K_per_cm3": 5.2e+20, "valence_top_at": "Γ", "distance_to_the_next_valence_band_eV": 0.0}, "structure": {"cell": {"a": 4.823, "c": 7.226}, "sites": [["V", "2a", 0, 0, 0], ["B", "2c", 0, 0.5, 0.25], ["O", "8g", 0.0997, 0.2727, 0.1342]], "relaxed_in": "r²SCAN", "starting_structure": "a calculated one from the Materials Project"}, "ground_state": {"method": "r²SCAN", "program": "dft", "energy_above_hull_meV_per_atom": 15, "magnetic_order": "none"}, "notes_on_the_results": {"notes": ["Two bands meet at the valence top.", "The remaining notes are on the crystal's structure and ground state.", "Learned potentials relaxed some other structures of this formula and put them higher, and DFT didn't calculate them, so one may still be lower."], "on_the_method": {"known_error": "We have no test on bands as narrow as its electrons' and holes', whose masses depend strongly on the functional, and whose real carriers often hop as small polarons."}}, "run_times": {"this_property": ["r²SCAN single point with band energies, 5 runs (6 atoms, 5×5×5 k-mesh): from 8 s (bands at 87 k-points) to 17 s (bands at 320 k-points) on 4 vCPUs (AMD EPYC), summing to 65 s.", "BoltzTraP2, band interpolation and Boltzmann transport (6 atoms, 5 bands, 609 irreducible k-points): 12 s on 4 vCPUs (Intel Xeon).", "Together these used 5.1 vCPU-minutes."]}}